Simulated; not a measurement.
{"formula": "PdPt2Ag", "space_group": "R-3m", "property": "electric field gradients and quadrupole couplings", "method": {"name": "r²SCAN", "program": "our DFT code", "known_error": "These runs use our DFT code's usual PAW data, as the ground state did."}, "notes": ["The gradients are for atoms at rest. Vzz is the tensor's principal value of largest size. A coupling is the size of eQVzz/h, for the isotope's tabulated quadrupole moment Q (Stone, IAEA, INDC(NDS)-0833, 2021).", "Spin–orbit coupling is left out, which can move the gradients at and beside Pt. In our tests it moved some heavy elements' by next to nothing, and Bi's in Bi₂Se₃ by over half.", "We haven't compared a gradient at Pt with measurement, so the known error doesn't cover it.", "The gradients are those of the magnetic state, whose order, uneven filling of the orbitals or slight distortion can give a site a gradient or an asymmetry that the structure's symmetry forbids. Where it makes a site's atoms differ, the largest is given. An NQR line leaves out the hyperfine field of that order, which would split it.", "The remaining notes are on the crystal's structure and ground state.", "r²SCAN can give a metal moments that are too large, or that the real one lacks, and can choose the wrong order."], "caution": "Some of these results are doubtful; see the notes after them.", "structure": {"cell": {"a": 2.767, "c": 28.184}, "sites": [["Pd", "3a", 0, 0, 0], ["Pt", "6c", 0, 0, 0.2515], ["Ag", "3b", 0, 0, 0.5]], "relaxed_in": "r²SCAN", "starting_structure": "a calculated one from the Alexandria database"}, "values": {"sites": {"Pd": {"Vzz_1e21_V_per_m2": -0.64, "asymmetry": 0.0, "isotope": "105Pd", "quadrupole_coupling_size_MHz": 10.3, "highest_NQR_line_MHz": 3.09}, "Pt": {"Vzz_1e21_V_per_m2": -7.79, "asymmetry": 0.0, "Vzz_axis": "along c"}, "Ag": {"Vzz_1e21_V_per_m2": -4.12, "asymmetry": 0.0}}}, "ground_state": {"method": "r²SCAN", "program": "our DFT code", "energy_above_hull_meV_per_atom": 15, "magnetic_order": "ferromagnetic", "kind_of_order_is_decided_in_this_method": false}, "notes_on_the_results": {"notes": ["By Löwdin's projections in our DFT code, Pt's d orbitals hold 9.02 electrons, and dxy + dx²−y² − (dxz + dyz)/2 − dz² is −0.27, with z along the axis of Vzz. These counts move charge from anions to cations, so they compare only between sites with like neighbours, and to about 0.03 electron. A positive imbalance makes Vzz more positive, but uneven p orbitals, which aren't counted, often outweigh it.", "The gradient at Pd and Pt is what is left of large parts that cancel. In our repeats of gradients over 0.3 × 10²¹ V/m² that passed our other checks, our DFT code's and VASP's sizes differed by over a quarter at 3 of 36 sites of Pd.", "At Pd and Ag, a coarser mesh of k-points may change the gradient by up to a quarter, or by 0.04 × 10²¹ V/m² where it is small.", "The remaining notes are on the crystal's structure and ground state.", "The magnetic order is undecided, since the lowest states are too close to rank with confidence."]}, "run_times": {"this_property": ["Our DFT code, r²SCAN single point with electric field gradients (4 atoms, 16,000 k-points, spin-polarised): 2.0 min on 16 vCPUs (Intel Xeon).", "Our DFT code, r²SCAN single point with electric field gradients on a coarser k-mesh as a check (4 atoms, 6,912 k-points, spin-polarised): 37 s on 16 vCPUs (Intel Xeon).", "Our DFT code, r²SCAN single point (4 atoms, 3,456 k-points, spin-polarised): 27 s on 16 vCPUs (AMD EPYC).", "Together these used 50 vCPU-minutes."]}}